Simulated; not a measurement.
{"material": "amorphous SiO₂/largely crystalline HfO₂ with an oxide layer of 50% B and 50% Ra", "family": "dipole layers between amorphous silica and largely crystalline hafnia", "design": {"dopant": "Ra", "codopant": "B", "share": 50}, "added_cations_1e14_per_cm2": {"B": 3.63, "Ra": 3.63}, "method": "Learned potentials made this structure. NEP89 quenched the two films, and PET-MAD relaxed them, and then, with every mass set to 25 u, melted the middle of the stack at 5000 K, held it at 3200 K for 4.5 ps, cooled it to 1400 K in 9 ps and then to 100 K, and relaxed it. r²SCAN at 500 eV (PAW, Γ point, dipole correction) then relaxed it for up to 12 steps, towards 0.12 eV/Å. Atoms tagged 0 stayed where the potentials put them, and those tagged 2 moved as one body. The undoped stacks' and crystalline oxides' values were calculated beforehand in the DFT code, with the same PAW files. A threshold shift is the vacuum step of a blank, which is the same stack with a layer of HfO₂, less this stack's.", "check_against_measurements": "This method missed its check: for six elements, differences between mean shifts were 0.32 V off, where 0.25 was allowed and predicting no change gives 0.44. That supports a large change's direction, and not its size. The other quantities are unchecked. No measured shift was compared for B. No measured shift was compared for Ra.", "limits": "There is no silicon channel, gate metal or fixed charge, and the layer was put at the interface by hand. The potentials have no explicit long-range electrostatics. PET-MAD's energies favour large dipoles more than r²SCAN's do, so it probably exaggerates differences between layers. The slab's free faces can set its gap. The melt's height is fixed by an assumed volume for each oxide, which the added thickness mostly repeats.", "note": "This is one small glass. Its step scatters from glass to glass by 0.6 to 1.2 V, depending on the layer, so only the mean of many is a prediction. A state's shares are as the DFT code divides it among the atoms, and another division would give other shares.", "zero_of_the_shifts": "The blank only adds HfO₂ to HfO₂, which should shift nothing, yet its vacuum step lies 0.26 ± 0.05 V from that of the stack with no layer, for an unknown cause. So the zero of these shifts is unsure by about that much, and those from the blank were mostly more negative than the measured ones.", "threshold_shift_of_all_cells_V": {"mean": -0.933, "standard_error": 0.08, "cells": 128, "mean_from_the_stack_with_no_layer": -0.669}, "r2SCAN": {"vacuum_step_hafnia_less_silica_eV": -0.261, "slab_gap_eV": 3.69, "highest_filled_state_shares": {"O": 0.95, "Si": 0.0, "Hf": 0.05, "B": 0.0, "Ra": 0.0}, "lowest_empty_state_shares": {"O": 0.59, "Si": 0.05, "Hf": 0.1, "B": 0.04, "Ra": 0.23}, "threshold_shift_V": -1.419, "largest_force_left_eV_per_angstrom": 0.366, "dopants": {"B": {"effective_coordination_number": 2.7, "oxygen_bond_angstrom": 1.347, "share_of_its_oxygens_on_Si": 0.11, "share_of_its_oxygens_on_Hf": 0.67}, "Ra": {"effective_coordination_number": 5.49, "oxygen_bond_angstrom": 2.767, "share_of_its_oxygens_on_Si": 0.25, "share_of_its_oxygens_on_Hf": 0.7}}, "Si_O_Si_bridges": 46, "oxygens_on_one_Si": 4, "O_O_bonds": 0}, "structure_from_the_learned_potentials": {"cell_angstrom": [10.5, 10.5, 30.0], "elements": "O O Si O O Si O Si Si O O O Si O O O O O O O O O O Si O O O O O Si Si O Si Si O O O O Si O O O O Si Si O Si Si Si O O Si Si O Si O O O Si O O O Si O Si O O Si O O O Si O O Hf O O O Hf O Hf O O O O O O Hf O O Hf O O O O O Hf O Hf O Hf O Hf O Hf Hf O Hf Hf Hf O Hf O O Hf O O Hf O Hf O Hf O O O O O O O O Hf Hf O Hf O O O O Hf O Hf O O O B O B Ra O O Ra O O O O O Ra O Ra B O B", "tags": "101110010000011110111100011001100101111000100010100000101101001000011010121221211211122112111121122211222212222121212122112212211112111222211212111111111111111111", "positions_angstrom": [[6.73, 6.85, 11.33], [4.267, 9.809, 9.043], [1.635, 1.333, 11.831], [10.19, 2.988, 13.701], [0.046, 1.539, 11.549], [1.011, 0.326, 6.996], [6.202, 9.382, 7.123], [7.302, 0.123, 12.285], [4.406, 6.244, 7.465], [1.91, 1.123, 5.894], [3.037, 5.492, 7.855], [6.726, 3.792, 5.435], [10.164, 8.204, 6.883], [1.221, 6.531, 10.068], [5.913, 3.568, 16.534], [1.722, 0.015, 12.807], [8.386, 3.097, 11.823], [7.624, 4.59, 7.853], [2.515, 9.066, 10.776], [8.534, 0.844, 13.141], [2.063, 2.672, 12.705], [2.514, 1.069, 10.491], [8.337, 10.475, 8.113], [10.288, 6.881, 9.425], [7.386, 8.302, 9.162], [2.047, 4.003, 9.641], [7.804, 9.223, 11.661], [5.408, 3.419, 7.717], [9.9, 5.67, 8.419], [2.496, 9.132, 12.401], [4.776, 10.138, 14.32], [10.489, 1.35, 7.701], [3.357, 1.663, 6.421], [1.69, 5.145, 10.698], [8.288, 2.269, 6.782], [0.488, 4.497, 11.602], [2.848, 5.593, 11.791], [1.394, 5.101, 13.895], [7.736, 7.848, 10.672], [9.252, 4.658, 5.931], [2.946, 2.609, 7.702], [0.332, 9.541, 6.27], [3.928, 9.24, 13.164], [2.288, 4.052, 8.031], [7.985, 3.82, 6.463], [8.599, 2.178, 9.417], [7.529, 2.53, 10.568], [4.647, 9.438, 7.502], [2.78, 10.192, 9.596], [0.233, 6.815, 6.248], [1.908, 10.267, 8.22], [6.268, 4.406, 8.706], [8.918, 1.454, 8.02], [4.84, 5.424, 6.099], [0.914, 3.82, 13.008], [10.433, 8.205, 8.497], [1.775, 7.759, 12.946], [6.474, 3.664, 10.12], [7.622, 9.087, 7.777], [9.25, 7.201, 10.612], [4.16, 0.255, 6.649], [5.475, 5.844, 8.673], [9.398, 2.094, 12.568], [4.175, 7.852, 7.255], [10.364, 5.351, 6.887], [8.543, 8.26, 6.724], [1.026, 4.237, 7.029], [2.343, 6.264, 13.182], [3.51, 6.339, 14.316], [4.233, 2.712, 5.505], [6.821, 1.161, 11.121], [5.255, 3.833, 6.12], [3.778, 4.337, 15.652], [6.758, 0.755, 24.505], [7.195, 2.569, 20.444], [6.761, 4.254, 24.514], [1.507, 0.752, 24.505], [8.471, 2.185, 18.768], [2.802, 9.495, 24.136], [0.426, 9.527, 19.002], [6.984, 6.159, 20.382], [9.528, 2.502, 22.746], [5.689, 0.705, 20.975], [5.678, 5.738, 15.791], [8.407, 9.605, 18.858], [9.2, 7.754, 24.557], [6.806, 6.001, 22.553], [7.216, 5.371, 17.177], [2.974, 4.26, 20.759], [6.803, 9.504, 22.547], [1.676, 6.009, 20.412], [5.727, 4.284, 20.923], [2.82, 7.654, 20.133], [5.726, 5.538, 18.666], [6.807, 2.511, 22.551], [9.898, 8.043, 16.935], [9.88, 3.989, 18.788], [1.555, 5.998, 22.553], [2.805, 2.498, 24.139], [6.759, 7.756, 24.506], [6.982, 9.508, 20.412], [8.262, 7.774, 20.706], [8.054, 9.501, 24.131], [4.275, 9.497, 22.746], [0.141, 0.752, 23.031], [8.055, 2.5, 24.135], [8.196, 4.377, 20.084], [8.055, 6.001, 24.138], [2.804, 5.996, 24.14], [0.14, 7.751, 23.032], [3.948, 7.748, 24.563], [4.38, 0.816, 19.441], [3.953, 4.247, 24.565], [0.501, 2.199, 18.85], [5.389, 7.749, 23.035], [0.425, 7.757, 20.898], [4.277, 5.999, 22.752], [9.649, 0.648, 19.451], [1.506, 7.748, 24.508], [0.144, 4.252, 23.035], [2.318, 6.078, 16.35], [1.898, 9.443, 20.381], [9.199, 0.749, 24.556], [9.526, 9.502, 22.74], [5.715, 2.473, 19.049], [3.947, 0.743, 24.558], [1.557, 2.508, 22.552], [5.809, 10.012, 18.723], [0.417, 4.1, 20.764], [2.957, 0.758, 20.861], [4.406, 4.122, 19.368], [5.394, 4.251, 23.039], [3.219, 2.481, 18.827], [1.792, 2.484, 20.486], [0.454, 0.78, 20.965], [4.28, 2.501, 22.752], [1.553, 9.499, 22.549], [9.203, 4.25, 24.559], [5.389, 0.749, 23.033], [5.729, 7.771, 20.747], [9.631, 7.859, 19.197], [1.51, 4.251, 24.513], [8.192, 0.757, 20.842], [9.527, 6.001, 22.749], [2.0, 5.2, 17.446], [1.101, 4.233, 17.33], [3.174, 5.582, 15.438], [4.32, 7.958, 17.815], [0.114, 6.014, 19.034], [5.274, 9.127, 15.472], [6.904, 1.055, 16.703], [4.148, 0.965, 14.906], [2.826, 5.424, 18.533], [6.172, 10.407, 13.418], [8.164, 6.724, 15.67], [7.933, 6.71, 18.477], [2.138, 1.796, 16.428], [8.769, 4.257, 17.141], [6.202, 7.241, 13.671], [5.139, 4.482, 15.944], [3.043, 10.031, 18.636], [9.062, 7.381, 16.295]]}, "structure_after_r2SCAN": {"cell_angstrom": [10.5, 10.5, 30.0], "elements": "O O Si O O Si O Si Si O O O Si O O O O O O O O O O Si O O O O O Si Si O Si Si O O O O Si O O O O Si Si O Si Si Si O O Si Si O Si O O O Si O O O Si O Si O O Si O O O Si O O Hf O O O Hf O Hf O O O O O O Hf O O Hf O O O O O Hf O Hf O Hf O Hf O Hf Hf O Hf Hf Hf O Hf O O Hf O O Hf O Hf O Hf O O O O O O O O Hf Hf O Hf O O O O Hf O Hf O O O B O B Ra O O Ra O O O O O Ra O Ra B O B", "tags": "101110010000011110111100011001100101111000100010100000101101001000011010121221211211122112111121122211222212222121212122112212211112111222211212111111111111111111", "positions_angstrom": [[6.693, 6.771, 11.204], [4.267, 9.809, 9.043], [1.671, 1.151, 11.91], [10.186, 2.88, 13.706], [0.08, 1.354, 11.609], [1.011, 0.326, 6.996], [6.202, 9.382, 7.123], [7.325, 0.03, 12.269], [4.406, 6.244, 7.465], [1.91, 1.123, 5.894], [3.037, 5.492, 7.855], [6.726, 3.792, 5.435], [10.164, 8.204, 6.883], [1.18, 6.458, 10.116], [6.293, 2.87, 16.352], [1.861, -0.194, 12.838], [8.406, 3.007, 11.84], [7.624, 4.59, 7.853], [2.553, 8.93, 10.754], [8.563, 0.732, 13.131], [2.076, 2.501, 12.764], [2.515, 0.955, 10.533], [8.337, 10.475, 8.113], [10.288, 6.881, 9.425], [7.386, 8.302, 9.162], [2.008, 3.96, 9.613], [7.836, 9.146, 11.638], [5.408, 3.419, 7.717], [9.9, 5.67, 8.419], [2.651, 8.924, 12.397], [5.095, 9.547, 14.296], [10.489, 1.35, 7.701], [3.357, 1.663, 6.421], [1.652, 5.054, 10.721], [8.288, 2.269, 6.782], [0.499, 4.336, 11.627], [2.874, 5.406, 11.749], [1.444, 4.961, 13.894], [7.714, 7.806, 10.656], [9.252, 4.658, 5.931], [2.946, 2.609, 7.702], [0.332, 9.541, 6.27], [4.106, 8.961, 13.08], [2.288, 4.052, 8.031], [7.985, 3.82, 6.463], [8.599, 2.178, 9.417], [7.529, 2.481, 10.578], [4.647, 9.438, 7.502], [2.771, 10.112, 9.616], [0.233, 6.815, 6.248], [1.908, 10.267, 8.22], [6.268, 4.406, 8.706], [8.918, 1.454, 8.02], [4.84, 5.424, 6.099], [0.946, 3.676, 13.044], [10.433, 8.205, 8.497], [1.987, 7.544, 13.016], [6.487, 3.634, 10.114], [7.622, 9.087, 7.777], [9.24, 7.177, 10.6], [4.16, 0.255, 6.649], [5.475, 5.844, 8.673], [9.422, 1.98, 12.577], [4.175, 7.852, 7.255], [10.364, 5.351, 6.887], [8.543, 8.26, 6.724], [1.026, 4.237, 7.029], [2.516, 6.019, 13.214], [3.788, 5.81, 14.208], [4.233, 2.712, 5.505], [6.858, 1.09, 11.1], [5.255, 3.833, 6.12], [4.227, 3.664, 15.285], [7.318, -0.14, 24.454], [7.669, 1.661, 20.377], [7.321, 3.359, 24.464], [2.066, -0.142, 24.455], [8.937, 1.282, 18.742], [3.362, 8.6, 24.086], [0.897, 8.632, 18.968], [7.502, 5.26, 20.34], [10.088, 1.607, 22.695], [6.209, -0.153, 20.908], [5.994, 5.124, 15.898], [8.898, 8.695, 18.817], [9.759, 6.859, 24.507], [7.366, 5.106, 22.503], [7.654, 4.529, 17.12], [3.489, 3.391, 20.715], [7.362, 8.609, 22.497], [2.2, 5.129, 20.36], [6.239, 3.369, 20.871], [3.33, 6.763, 20.066], [6.239, 4.661, 18.657], [7.367, 1.616, 22.501], [10.482, 7.054, 16.886], [10.346, 3.129, 18.748], [2.114, 5.104, 22.503], [3.364, 1.603, 24.089], [7.318, 6.861, 24.456], [7.467, 8.61, 20.34], [8.781, 6.869, 20.663], [8.614, 8.606, 24.081], [4.834, 8.602, 22.695], [0.7, -0.143, 22.981], [8.615, 1.605, 24.085], [8.708, 3.481, 20.069], [8.615, 5.106, 24.088], [3.363, 5.101, 24.09], [0.7, 6.856, 22.982], [4.508, 6.853, 24.513], [4.859, -0.074, 19.382], [4.512, 3.352, 24.515], [0.953, 1.337, 18.817], [5.949, 6.854, 22.985], [0.951, 6.865, 20.852], [4.837, 5.104, 22.702], [10.113, -0.246, 19.428], [2.066, 6.853, 24.458], [0.703, 3.357, 22.985], [2.788, 5.258, 16.288], [2.409, 8.562, 20.319], [9.759, -0.146, 24.506], [10.086, 8.608, 22.69], [6.195, 1.598, 18.952], [4.507, -0.152, 24.508], [2.117, 1.613, 22.502], [6.282, 9.118, 18.684], [0.94, 3.214, 20.717], [3.488, -0.126, 20.837], [4.898, 3.242, 19.316], [5.954, 3.356, 22.989], [3.691, 1.602, 18.796], [2.292, 1.596, 20.432], [0.98, -0.114, 20.903], [4.839, 1.606, 22.702], [2.113, 8.604, 22.499], [9.762, 3.355, 24.509], [5.948, -0.146, 22.983], [6.252, 6.876, 20.709], [10.139, 6.965, 19.169], [2.07, 3.356, 24.463], [8.702, -0.15, 20.819], [10.087, 5.106, 22.699], [2.49, 4.342, 17.353], [1.551, 3.411, 17.238], [3.581, 4.902, 15.264], [4.808, 7.062, 17.754], [0.619, 5.12, 19.004], [5.854, 8.371, 15.079], [7.238, 0.38, 16.633], [4.463, 0.088, 15.319], [3.335, 4.519, 18.436], [6.209, 10.367, 13.384], [8.667, 5.82, 15.643], [8.449, 5.809, 18.43], [2.379, 0.913, 16.493], [9.16, 3.338, 17.124], [6.687, 6.378, 13.643], [5.513, 3.823, 15.821], [3.494, 9.166, 18.606], [9.608, 6.42, 16.265]]}, "run_times": ["melt and quench of 2 cells with the learned potential PET-MAD, 64 runs (162 atoms): 3,363 to 5,382 s each on 4 vCPUs (AMD EPYC).", "r²SCAN relaxation, 128 runs (162 atoms): 277 to 1,927 s each on 16 vCPUs (AMD EPYC, Intel Xeon).", "HSE06 single point, 4 runs (162 atoms): 402 to 919 s each on 16 vCPUs (AMD EPYC, Intel Xeon)."]}